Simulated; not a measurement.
{"material": "amorphous TiO₂ on GaP", "family": "amorphous insulators on silicon, germanium and other cubic channels", "design": {"channel": "GaP", "host": "Ti", "guest": null, "share": 0.3, "nitrogen": 0}, "what": "one periodic stack of amorphous TiO₂ and GaP(001), with two interfaces", "formula": "Ga48Ti40O92P40", "method": "A stack is periodic, with two abrupt interfaces on GaP(001), and has no native oxide, interlayer, hydrogen or fixed charge. Both of the channel's faces end in Ga. The insulator has just enough extra anions to take the electrons of the faces' cut bonds. The insulator was melted and quenched between the faces by the learned potential PET-MAD, with every mass set to 25 u, under restraints that keep the channel whole, its back bonds free of anions, the anions apart and the film unpolarised. Then r²SCAN relaxed it for up to about eight steps at one k-point, with the channel's inner planes held, and lined up the two sides by the potentials at their atoms. The insulator's edges are medians over 6 cells of the glass alone, which PET-MAD quenched and r²SCAN relaxed. They are from PBE0 with 1/ε∞ of exact exchange, in one snapshot of PET-MAD's zero-point and 300 K vibrations. The channel's edges are HSE06's at r²SCAN's lattice, with the valence edge raised as spin–orbit coupling raises r²SCAN's. The code is our DFT code, but for the channel's lattice and spin–orbit shift and the glass's ε∞, which are VASP's.", "check_against_measurements": {"summary": "This method failed its check, against internal photoemission from one group on 12 channels and photoemission from seven groups on silicon. Between channels, a change in the insulator's conduction edge over the channel's valence edge was 0.68 eV off (root mean square), where 0.5 was allowed and predicting no change gives 0.70. A change of insulator was 0.69 eV off for electrons, against 0.64, and 0.87 for holes, against 0.92. Without silica, both were about twice as far off as predicting no change. Against internal photoemission, the conduction edges of insulators other than silica lay 0.5 eV too low on silicon, on average, and 0.5 eV too high on germanium. Barriers for holes were 0.7 eV too high on average, and Al₂O₃'s and HfO₂'s on silicon 0.9 to 2.3 eV too high. Nine of the alloy channels weren't compared, SiGe among them. The channel's gap, which the barrier for electrons subtracts, is unchecked, as are the density, the permittivity and the bonds.", "properties": {}}, "caveats": ["The potential feels no long-range field, and it sets where the ions near the interface end up, and so the interface's dipole. Melting eight pairs again in r²SCAN moved their mean barriers by up to 0.7 eV, and the standard errors leave that out.", "A stack has a gap if r²SCAN gives it over 0.3 eV at its one k-point. The others are averaged in, and the mean is unsound if they are the majority.", "By our own rule, a cell is partly crystallised if its cations' strongest Bragg peak is over half a perfect crystal's. Glassy ones have 0.15 to 0.4 of it, and some lie between.", "The hybrid's gaps of these glasses can miss those of real films by about 2 eV either way. Silica's is 9.9 eV against a measured 8.9 (Afanas'ev and Stesmans, 2000)."], "this_stack": {"electron_barrier_ev": -0.221, "hole_barrier_ev": 2.644, "r2scan_gap_at_one_k_point_ev": 1.286}, "mean_of_all_stacks": {"electron_barrier_ev": -0.018, "hole_barrier_ev": 2.441, "percent_with_a_gap": 100.0}, "partly_crystallised": false, "strongest_bragg_peak_of_the_cations": 0.246, "mean_atom_of_the_channel_faces": {"bonds_to_insulator_anions": 2.0, "bonds_to_insulator_cations": 0.0, "bonds_along_the_face": 0.0, "share_with_under_four_bonds": 0.0}, "largest_force_left_ev_angstrom": 0.107, "quench_ps": 14.1, "structure_from_learned_potential": {"lattice_angstrom": [[10.9, 0.0, 0.0], [0.0, 10.9, 0.0], [0.0, 0.0, 30.364]], "sites_fractional": [["Ga", 0.0032, 0.9769, 0.4505], ["Ga", 0.27, 0.283, 0.4471], ["Ga", 0.0321, 0.5455, 0.4507], ["Ga", 0.2562, 0.7546, 0.4416], ["Ga", 0.5027, 0.057, 0.457], ["Ga", 0.7419, 0.2437, 0.4527], ["Ga", 0.5035, 0.4864, 0.4439], ["Ga", 0.7146, 0.7241, 0.4562], ["P", 0.1257, 0.3927, 0.4053], ["P", 0.37, 0.1349, 0.4026], ["P", 0.1242, 0.8717, 0.3985], ["P", 0.3805, 0.6211, 0.4023], ["P", 0.636, 0.3705, 0.4012], ["P", 0.8783, 0.1196, 0.41], ["P", 0.6151, 0.8849, 0.4147], ["P", 0.8694, 0.6321, 0.4087], ["Ga", 0.9987, 0.2511, 0.3627], ["Ga", 0.2502, 0.0023, 0.3585], ["Ga", 0.9953, 0.7476, 0.3584], ["Ga", 0.2516, 0.5032, 0.3575], ["Ga", 0.502, 0.2512, 0.3583], ["Ga", 0.7495, 0.9974, 0.3637], ["Ga", 0.5037, 0.7573, 0.3616], ["Ga", 0.7556, 0.5029, 0.3597], ["P", 0.125, 0.125, 0.3141], ["P", 0.375, 0.375, 0.3141], ["P", 0.125, 0.625, 0.3141], ["P", 0.375, 0.875, 0.3141], ["P", 0.625, 0.125, 0.3141], ["P", 0.875, 0.375, 0.3141], ["P", 0.625, 0.625, 0.3141], ["P", 0.875, 0.875, 0.3141], ["Ga", 0.0, 0.0, 0.2692], ["Ga", 0.25, 0.25, 0.2692], ["Ga", 0.0, 0.5, 0.2692], ["Ga", 0.25, 0.75, 0.2692], ["Ga", 0.5, 0.0, 0.2692], ["Ga", 0.75, 0.25, 0.2692], ["Ga", 0.5, 0.5, 0.2692], ["Ga", 0.75, 0.75, 0.2692], ["P", 0.125, 0.375, 0.2244], ["P", 0.375, 0.125, 0.2244], ["P", 0.125, 0.875, 0.2244], ["P", 0.375, 0.625, 0.2244], ["P", 0.625, 0.375, 0.2244], ["P", 0.875, 0.125, 0.2244], ["P", 0.625, 0.875, 0.2244], ["P", 0.875, 0.625, 0.2244], ["Ga", 0.0, 0.25, 0.1795], ["Ga", 0.25, 0.0, 0.1795], ["Ga", 0.0, 0.75, 0.1795], ["Ga", 0.25, 0.5, 0.1795], ["Ga", 0.5, 0.25, 0.1795], ["Ga", 0.75, 0.0, 0.1795], ["Ga", 0.5, 0.75, 0.1795], ["Ga", 0.75, 0.5, 0.1795], ["P", 0.125, 0.125, 0.1346], ["P", 0.375, 0.375, 0.1346], ["P", 0.125, 0.625, 0.1346], ["P", 0.375, 0.875, 0.1346], ["P", 0.625, 0.125, 0.1346], ["P", 0.875, 0.375, 0.1346], ["P", 0.625, 0.625, 0.1346], ["P", 0.875, 0.875, 0.1346], ["Ga", 0.9996, 0.0035, 0.0932], ["Ga", 0.2476, 0.2497, 0.0888], ["Ga", 0.0018, 0.4998, 0.0902], ["Ga", 0.2521, 0.7445, 0.0896], ["Ga", 0.5056, 0.9956, 0.0891], ["Ga", 0.752, 0.2451, 0.0911], ["Ga", 0.4935, 0.5079, 0.0889], ["Ga", 0.7447, 0.7473, 0.0865], ["P", 0.1179, 0.3736, 0.0432], ["P", 0.38, 0.1221, 0.046], ["P", 0.1213, 0.8756, 0.0534], ["P", 0.3671, 0.6235, 0.0384], ["P", 0.6221, 0.3734, 0.0504], ["P", 0.876, 0.1183, 0.047], ["P", 0.6147, 0.8703, 0.0386], ["P", 0.8776, 0.6173, 0.0439], ["Ga", 0.9752, 0.2576, 0.0008], ["Ga", 0.2484, 0.9907, 0.0091], ["Ga", 0.9914, 0.7679, 0.0058], ["Ga", 0.257, 0.4737, 0.9953], ["Ga", 0.4877, 0.269, 0.0055], ["Ga", 0.7769, 0.9719, 0.0013], ["Ga", 0.4593, 0.7738, 0.99], ["Ga", 0.7599, 0.4732, 0.0051], ["Ti", 0.1946, 0.8107, 0.9296], ["O", 0.5072, 0.7856, 0.6312], ["Ti", 0.6943, 0.4522, 0.8158], ["O", 0.5179, 0.7189, 0.9376], ["Ti", 0.4417, 0.7474, 0.6858], ["O", 0.7413, 0.0826, 0.9568], ["O", 0.5915, 0.3353, 0.7905], ["O", 0.1362, 0.6719, 0.474], ["O", 0.7352, 0.9468, 0.6812], ["O", 0.2111, 0.0819, 0.5651], ["O", 0.3349, 0.3163, 0.5563], ["Ti", 0.9752, 0.4871, 0.697], ["O", 0.1428, 0.0149, 0.4806], ["Ti", 0.6757, 0.8319, 0.6324], ["O", 0.9271, 0.0341, 0.7139], ["O", 0.5812, 0.2621, 0.6661], ["O", 0.3955, 0.4466, 0.6461], ["O", 0.1349, 0.1376, 0.7235], ["Ti", 0.8548, 0.8471, 0.5408], ["O", 0.4006, 0.0913, 0.7863], ["O", 0.1904, 0.4929, 0.9389], ["Ti", 0.6796, 0.1134, 0.6621], ["O", 0.11, 0.5529, 0.6736], ["O", 0.8259, 0.7457, 0.6557], ["Ti", 0.4471, 0.9417, 0.7679], ["O", 0.0687, 0.4481, 0.7614], ["Ti", 0.9231, 0.8652, 0.6853], ["O", 0.3676, 0.3551, 0.9779], ["O", 0.0367, 0.3264, 0.5682], ["O", 0.6823, 0.6577, 0.6013], ["O", 0.7635, 0.2177, 0.8777], ["O", 0.2686, 0.3094, 0.7893], ["O", 0.5949, 0.703, 0.7046], ["O", 0.4523, 0.2551, 0.8564], ["O", 0.1247, 0.7241, 0.9722], ["O", 0.0361, 0.274, 0.9441], ["O", 0.9927, 0.3171, 0.6983], ["O", 0.732, 0.8915, 0.5835], ["O", 0.4073, 0.3657, 0.472], ["Ti", 0.2659, 0.9659, 0.5145], ["O", 0.9338, 0.9958, 0.5618], ["O", 0.5261, 0.172, 0.5695], ["O", 0.6974, 0.4528, 0.7182], ["O", 0.1285, 0.492, 0.8584], ["Ti", 0.4102, 0.3036, 0.9109], ["O", 0.6501, 0.4903, 0.8694], ["O", 0.3705, 0.8178, 0.7964], ["O", 0.675, 0.5386, 0.9606], ["O", 0.318, 0.682, 0.6451], ["Ti", 0.9679, 0.7342, 0.7736], ["O", 0.8163, 0.8257, 0.7488], ["O", 0.6121, 0.9488, 0.7752], ["O", 0.0077, 0.5267, 0.5111], ["Ti", 0.6225, 0.3036, 0.7265], ["O", 0.4535, 0.2858, 0.7312], ["O", 0.2356, 0.6438, 0.565], ["O", 0.6723, 0.6003, 0.787], ["O", 0.1095, 0.9696, 0.8041], ["Ti", 0.0504, 0.4296, 0.9119], ["O", 0.2509, 0.3634, 0.7], ["O", 0.4118, 0.4677, 0.901], ["O", 0.8207, 0.3291, 0.9765], ["O", 0.4114, 0.8932, 0.7112], ["Ti", 0.1064, 0.6918, 0.5363], ["Ti", 0.1281, 0.131, 0.9199], ["Ti", 0.6312, 0.5832, 0.5403], ["Ti", 0.0709, 0.9871, 0.5904], ["O", 0.283, 0.7096, 0.8967], ["O", 0.8579, 0.0659, 0.7953], ["O", 0.8242, 0.1664, 0.6432], ["Ti", 0.9982, 0.4412, 0.816], ["O", 0.0352, 0.8137, 0.7262], ["O", 0.342, 0.5709, 0.8226], ["Ti", 0.8394, 0.6152, 0.6077], ["O", 0.9118, 0.5827, 0.8252], ["O", 0.5744, 0.4207, 0.5384], ["O", 0.9004, 0.8793, 0.4847], ["O", 0.5641, 0.0139, 0.6322], ["O", 0.9285, 0.8157, 0.8281], ["O", 0.988, 0.3261, 0.8647], ["O", 0.945, 0.7147, 0.5689], ["O", 0.9838, 0.0853, 0.8764], ["Ti", 0.976, 0.165, 0.6716], ["Ti", 0.0318, 0.0703, 0.7655], ["O", 0.6039, 0.1802, 0.4805], ["O", 0.8023, 0.4983, 0.5627], ["Ti", 0.7583, 0.9835, 0.7509], ["Ti", 0.3996, 0.2944, 0.6702], ["Ti", 0.3765, 0.7375, 0.5867], ["O", 0.7362, 0.7305, 0.5171], ["O", 0.4866, 0.6561, 0.5545], ["Ti", 0.8879, 0.2012, 0.8382], ["O", 0.0245, 0.8989, 0.641], ["O", 0.1674, 0.258, 0.4938], ["Ti", 0.7231, 0.2277, 0.936], ["O", 0.8749, 0.5038, 0.6507], ["O", 0.036, 0.7915, 0.8972], ["Ti", 0.4219, 0.253, 0.7966], ["O", 0.7591, 0.7165, 0.8956], ["O", 0.9415, 0.5502, 0.9159], ["O", 0.8431, 0.3189, 0.4925], ["O", 0.1274, 0.6907, 0.7906], ["Ti", 0.1531, 0.2991, 0.7454], ["O", 0.3942, 0.0767, 0.5038], ["O", 0.327, 0.8781, 0.9714], ["O", 0.8382, 0.3574, 0.8059], ["Ti", 0.4819, 0.288, 0.527], ["Ti", 0.2818, 0.5522, 0.8791], ["Ti", 0.9101, 0.6866, 0.8771], ["O", 0.0732, 0.1327, 0.6286], ["Ti", 0.718, 0.616, 0.7313], ["Ti", 0.04, 0.9332, 0.857], ["O", 0.1752, 0.9676, 0.8971], ["Ti", 0.2899, 0.6771, 0.7824], ["O", 0.2606, 0.222, 0.9086], ["O", 0.3326, 0.8353, 0.4858], ["O", 0.1379, 0.0778, 0.9752], ["Ti", 0.4344, 0.0641, 0.5976], ["O", 0.609, 0.5888, 0.4758], ["O", 0.372, 0.9043, 0.5757], ["Ti", 0.1831, 0.2502, 0.5509], ["O", 0.0335, 0.2211, 0.7917], ["O", 0.1332, 0.856, 0.5495], ["O", 0.5539, 0.2485, 0.9461], ["O", 0.3563, 0.16, 0.6397], ["Ti", 0.9193, 0.4001, 0.5348], ["O", 0.8846, 0.8665, 0.9785], ["O", 0.6979, 0.1494, 0.7254], ["O", 0.8954, 0.6042, 0.7358], ["Ti", 0.6299, 0.6175, 0.9139], ["O", 0.3425, 0.6241, 0.7247], ["Ti", 0.2765, 0.5344, 0.6763]]}, "structure_after_r2scan": {"lattice_angstrom": [[10.9, 0.0, 0.0], [0.0, 10.9, 0.0], [0.0, 0.0, 30.364]], "sites_fractional": [["Ga", 0.0096, 0.9813, 0.4476], ["Ga", 0.27, 0.284, 0.4472], ["Ga", 0.0343, 0.5504, 0.4488], ["Ga", 0.2604, 0.7596, 0.4399], ["Ga", 0.5066, 0.0596, 0.4565], ["Ga", 0.7448, 0.2461, 0.4512], ["Ga", 0.5047, 0.4872, 0.4435], ["Ga", 0.7163, 0.7262, 0.4541], ["P", 0.1267, 0.3942, 0.4051], ["P", 0.3707, 0.1362, 0.4027], ["P", 0.1264, 0.8725, 0.3964], ["P", 0.3821, 0.6219, 0.4021], ["P", 0.6364, 0.3718, 0.4006], ["P", 0.8802, 0.1216, 0.4088], ["P", 0.6162, 0.8872, 0.414], ["P", 0.87, 0.6334, 0.4075], ["Ga", 0.0003, 0.2527, 0.362], ["Ga", 0.2527, 0.0046, 0.3578], ["Ga", 0.9954, 0.7477, 0.3577], ["Ga", 0.2528, 0.5039, 0.3573], ["Ga", 0.5022, 0.2519, 0.3581], ["Ga", 0.7509, 0.9985, 0.363], ["Ga", 0.5052, 0.7582, 0.3611], ["Ga", 0.7558, 0.5034, 0.359], ["P", 0.125, 0.125, 0.3141], ["P", 0.375, 0.375, 0.3141], ["P", 0.125, 0.625, 0.3141], ["P", 0.375, 0.875, 0.3141], ["P", 0.625, 0.125, 0.3141], ["P", 0.875, 0.375, 0.3141], ["P", 0.625, 0.625, 0.3141], ["P", 0.875, 0.875, 0.3141], ["Ga", 0.0, 0.0, 0.2692], ["Ga", 0.25, 0.25, 0.2692], ["Ga", 0.0, 0.5, 0.2692], ["Ga", 0.25, 0.75, 0.2692], ["Ga", 0.5, 0.0, 0.2692], ["Ga", 0.75, 0.25, 0.2692], ["Ga", 0.5, 0.5, 0.2692], ["Ga", 0.75, 0.75, 0.2692], ["P", 0.125, 0.375, 0.2244], ["P", 0.375, 0.125, 0.2244], ["P", 0.125, 0.875, 0.2244], ["P", 0.375, 0.625, 0.2244], ["P", 0.625, 0.375, 0.2244], ["P", 0.875, 0.125, 0.2244], ["P", 0.625, 0.875, 0.2244], ["P", 0.875, 0.625, 0.2244], ["Ga", 0.0, 0.25, 0.1795], ["Ga", 0.25, 0.0, 0.1795], ["Ga", 0.0, 0.75, 0.1795], ["Ga", 0.25, 0.5, 0.1795], ["Ga", 0.5, 0.25, 0.1795], ["Ga", 0.75, 0.0, 0.1795], ["Ga", 0.5, 0.75, 0.1795], ["Ga", 0.75, 0.5, 0.1795], ["P", 0.125, 0.125, 0.1346], ["P", 0.375, 0.375, 0.1346], ["P", 0.125, 0.625, 0.1346], ["P", 0.375, 0.875, 0.1346], ["P", 0.625, 0.125, 0.1346], ["P", 0.875, 0.375, 0.1346], ["P", 0.625, 0.625, 0.1346], ["P", 0.875, 0.875, 0.1346], ["Ga", 0.0016, 0.0012, 0.0928], ["Ga", 0.2482, 0.2483, 0.0887], ["Ga", 0.0029, 0.4988, 0.0902], ["Ga", 0.254, 0.7421, 0.0894], ["Ga", 0.5064, 0.9941, 0.0891], ["Ga", 0.7524, 0.2446, 0.0909], ["Ga", 0.4943, 0.5066, 0.0888], ["Ga", 0.7464, 0.7461, 0.0866], ["P", 0.1175, 0.3713, 0.0423], ["P", 0.3796, 0.119, 0.0454], ["P", 0.1227, 0.8718, 0.0522], ["P", 0.3689, 0.6205, 0.0369], ["P", 0.6223, 0.3724, 0.0493], ["P", 0.8761, 0.1156, 0.0463], ["P", 0.6163, 0.8682, 0.0378], ["P", 0.88, 0.6165, 0.0434], ["Ga", 0.9729, 0.2562, 0.0002], ["Ga", 0.2526, 0.9837, 0.0078], ["Ga", 0.9932, 0.7657, 0.0039], ["Ga", 0.2569, 0.4698, 0.994], ["Ga", 0.487, 0.2659, 0.0052], ["Ga", 0.78, 0.9679, 0.0006], ["Ga", 0.4644, 0.7692, 0.9883], ["Ga", 0.7616, 0.4725, 0.0047], ["Ti", 0.1999, 0.8058, 0.928], ["O", 0.512, 0.7905, 0.6307], ["Ti", 0.6876, 0.4397, 0.8169], ["O", 0.5243, 0.7174, 0.9352], ["Ti", 0.4541, 0.7383, 0.6846], ["O", 0.744, 0.079, 0.9554], ["O", 0.588, 0.3231, 0.79], ["O", 0.1403, 0.6767, 0.4722], ["O", 0.7389, 0.9404, 0.6822], ["O", 0.2094, 0.0865, 0.5603], ["O", 0.3384, 0.3174, 0.5566], ["Ti", 0.9836, 0.4794, 0.6923], ["O", 0.151, 0.0242, 0.4762], ["Ti", 0.6829, 0.8336, 0.6295], ["O", 0.9308, 0.0272, 0.7166], ["O", 0.5903, 0.251, 0.6661], ["O", 0.4107, 0.4363, 0.6462], ["O", 0.1354, 0.1328, 0.7203], ["Ti", 0.8601, 0.8506, 0.5372], ["O", 0.4055, 0.0748, 0.7874], ["O", 0.1906, 0.4874, 0.9368], ["Ti", 0.6937, 0.1051, 0.6623], ["O", 0.122, 0.5415, 0.6704], ["O", 0.8404, 0.7536, 0.65], ["Ti", 0.4568, 0.926, 0.7696], ["O", 0.0751, 0.4438, 0.7581], ["Ti", 0.9305, 0.864, 0.6855], ["O", 0.366, 0.3492, 0.9763], ["O", 0.0374, 0.3414, 0.5667], ["O", 0.686, 0.6625, 0.6], ["O", 0.7608, 0.2144, 0.877], ["O", 0.2714, 0.2956, 0.7869], ["O", 0.607, 0.6881, 0.7013], ["O", 0.4534, 0.2438, 0.8565], ["O", 0.1254, 0.7195, 0.9692], ["O", 0.0332, 0.2669, 0.9429], ["O", 0.0007, 0.31, 0.6934], ["O", 0.7384, 0.8946, 0.5808], ["O", 0.4092, 0.3652, 0.4713], ["Ti", 0.2695, 0.9731, 0.5117], ["O", 0.9383, 0.003, 0.5583], ["O", 0.5369, 0.1768, 0.5682], ["O", 0.701, 0.4357, 0.7165], ["O", 0.1338, 0.4774, 0.8556], ["Ti", 0.4092, 0.2958, 0.9112], ["O", 0.6469, 0.4857, 0.87], ["O", 0.3876, 0.8005, 0.7988], ["O", 0.6911, 0.5454, 0.9583], ["O", 0.332, 0.6717, 0.6434], ["Ti", 0.9777, 0.7209, 0.7707], ["O", 0.8347, 0.8216, 0.7472], ["O", 0.6224, 0.9345, 0.7753], ["O", 0.0083, 0.5351, 0.509], ["Ti", 0.6242, 0.2877, 0.7268], ["O", 0.4557, 0.2637, 0.7302], ["O", 0.2395, 0.6529, 0.5634], ["O", 0.6782, 0.5852, 0.7863], ["O", 0.1145, 0.9701, 0.8016], ["Ti", 0.0539, 0.4201, 0.9099], ["O", 0.2597, 0.3537, 0.6975], ["O", 0.4105, 0.4576, 0.8992], ["O", 0.819, 0.326, 0.9756], ["O", 0.4228, 0.881, 0.7127], ["Ti", 0.1108, 0.6994, 0.5338], ["Ti", 0.1277, 0.1246, 0.9189], ["Ti", 0.6357, 0.5862, 0.5383], ["Ti", 0.0742, 0.9974, 0.5871], ["O", 0.2846, 0.7021, 0.8942], ["O", 0.8608, 0.0623, 0.7963], ["O", 0.8398, 0.1533, 0.6446], ["Ti", 0.0036, 0.4278, 0.813], ["O", 0.0435, 0.7876, 0.7183], ["O", 0.345, 0.5538, 0.8203], ["Ti", 0.8447, 0.6206, 0.6048], ["O", 0.9324, 0.5805, 0.8189], ["O", 0.5751, 0.426, 0.5363], ["O", 0.9114, 0.8798, 0.4821], ["O", 0.5809, 0.0112, 0.6291], ["O", 0.9419, 0.8086, 0.8238], ["O", 0.9948, 0.3133, 0.8629], ["O", 0.9505, 0.7205, 0.5663], ["O", 0.9841, 0.0771, 0.8756], ["Ti", 0.999, 0.1509, 0.6689], ["Ti", 0.0327, 0.0727, 0.7655], ["O", 0.6084, 0.182, 0.4792], ["O", 0.8021, 0.5083, 0.5588], ["Ti", 0.7673, 0.976, 0.7515], ["Ti", 0.4088, 0.2824, 0.6692], ["Ti", 0.3823, 0.7411, 0.5855], ["O", 0.7408, 0.7359, 0.5148], ["O", 0.4912, 0.6648, 0.5523], ["Ti", 0.886, 0.1954, 0.8396], ["O", 0.0253, 0.9385, 0.6432], ["O", 0.1691, 0.266, 0.495], ["Ti", 0.7229, 0.2245, 0.9364], ["O", 0.8832, 0.5059, 0.6465], ["O", 0.0403, 0.7872, 0.8943], ["Ti", 0.4234, 0.2371, 0.7971], ["O", 0.7672, 0.7152, 0.8888], ["O", 0.9446, 0.5413, 0.9095], ["O", 0.8484, 0.3256, 0.4893], ["O", 0.1417, 0.6913, 0.7867], ["Ti", 0.1586, 0.2953, 0.7425], ["O", 0.4006, 0.0836, 0.5042], ["O", 0.3306, 0.8723, 0.9691], ["O", 0.8366, 0.3558, 0.8075], ["Ti", 0.4829, 0.2905, 0.5263], ["Ti", 0.2828, 0.5436, 0.8774], ["Ti", 0.9191, 0.6811, 0.8724], ["O", 0.0836, 0.1561, 0.6208], ["Ti", 0.7233, 0.5949, 0.7301], ["Ti", 0.0467, 0.9284, 0.855], ["O", 0.1797, 0.9628, 0.8942], ["Ti", 0.3025, 0.6657, 0.7811], ["O", 0.2571, 0.2199, 0.9067], ["O", 0.3383, 0.8437, 0.4828], ["O", 0.142, 0.0679, 0.9728], ["Ti", 0.4505, 0.0621, 0.5951], ["O", 0.6126, 0.5911, 0.4745], ["O", 0.3769, 0.9087, 0.5739], ["Ti", 0.1824, 0.2571, 0.5522], ["O", 0.0316, 0.2267, 0.7883], ["O", 0.1366, 0.864, 0.5468], ["O", 0.5541, 0.2432, 0.9459], ["O", 0.3653, 0.1505, 0.637], ["Ti", 0.9209, 0.4081, 0.5321], ["O", 0.886, 0.8632, 0.9759], ["O", 0.7051, 0.1396, 0.7263], ["O", 0.8971, 0.5925, 0.7317], ["Ti", 0.6406, 0.6207, 0.9119], ["O", 0.3549, 0.6133, 0.7232], ["Ti", 0.2892, 0.5257, 0.6745]]}, "definitions": "The barrier for holes is the channel's valence edge less the insulator's, and that for electrons is the insulator's conduction edge less the channel's. By our own rule, the glass's valence edge passes over one filled level for every 20 anions, which in oxides usually puts it 0.2 to 0.7 eV under the highest, and with nitrogen can put it further. Its conduction edge passes over up to as many empty levels that are spread over fewer than ten atoms.", "run_times": ["r²SCAN and HSE06 on the channel's crystal in our DFT code (8 atoms): 15 s on 16 vCPUs (AMD EPYC).", "melt, quench and vibrations of the glass with PET-MAD, 6 runs (105 atoms): 1,273 to 3,228 s each on 4 vCPUs (AMD EPYC, Intel Xeon).", "r²SCAN relaxation of the glass in our DFT code, 6 runs (105 atoms): 143 to 1,404 s each on 16 vCPUs (AMD EPYC, Intel Xeon).", "levels of the glass in our DFT code, once with HSE06 and twice with dielectric-dependent PBE0, 6 runs (105 atoms): 282 to 732 s each on 16 vCPUs (AMD EPYC).", "melt and quench of the insulator on the channel with PET-MAD, 10 runs (220 atoms): 542 to 1,362 s each on 16 vCPUs (Intel Xeon).", "r²SCAN relaxation of the stack in our DFT code, 10 runs (220 atoms): 165 to 493 s each on 16 vCPUs (AMD EPYC, Intel Xeon)."]}